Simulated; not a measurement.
{"formula": "LaAuOTe", "space_group": "Cmme", "property": "band gap", "method": {"name": "HSE06, without phonons or spin–orbit coupling, but for the values that name the coupling", "program": "dft", "known_error": "In our tests on 150 semiconductors to which it gave 1 to 4 eV, HSE06 missed the measured gap by 0.3 eV on average, and was up to about 1 eV too narrow in ionic ones."}, "notes": ["HSE06's band edges were sought on its k-mesh, at points where the ground state's bands lie at or near their edges, and where its own levels pointed to a narrower gap. So a place that symmetry doesn't fix is usually taken from those bands, and is only rough.", "The change that spin–orbit coupling makes to the gap is from HSE06 made self-consistent with it.", "In our tests on 16 gaps under 4 eV, HSE06 with the coupling was 0.2 eV narrower than measured on average, and it can be 1 eV narrower in an ionic crystal.", "Coordinates of k are in the reciprocal axes of the conventional cell."], "structure": {"cell": {"a": 5.969, "b": 6.017, "c": 10.331}, "sites": [["La", "4g", 0, 0.25, 0.3872], ["Au", "4e", 0.25, 0.25, 0], ["O", "4b", 0.25, 0, 0.5], ["Te", "4g", 0, 0.25, 0.7881]], "relaxed_in": "r²SCAN", "starting_structure": "a calculated one from the Open Quantum Materials Database"}, "values": {"band_gap_eV": 1.17, "gap_type": "indirect", "valence_top_at": "zone-boundary point k = (0, 0, 0.5)", "conduction_bottom_at": "near k = (0.81, 0, 0)", "least_direct_gap_eV": 1.83, "least_direct_gap_at": "near k = (0.86, 0, 0)", "band_gap_with_spin_orbit_eV": 1.0, "least_direct_gap_with_spin_orbit_eV": 1.67}, "ground_state": {"method": "r²SCAN", "program": "dft", "energy_above_hull_meV_per_atom": 51, "band_gap_eV": 0.74, "band_gap_with_spin_orbit_eV": 0.61, "magnetic_order": "none"}, "run_times": {"this_property": ["HSE06 single point with band energies, 2 runs (8 atoms): 12 s (18 k-points, bands at 3 k-points) and 33 s (147 k-points, bands at 4 k-points) on 16 vCPUs (AMD EPYC).", "HSE06+SOC single point with band energies (8 atoms, 18 k-points, bands at 3 k-points): 58 s on 16 vCPUs (AMD EPYC).", "Together these used 27 vCPU-minutes."]}}